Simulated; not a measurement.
{"formula": "CH8CuN2O5P2", "space_group": "C2/c", "property": "orbital make-up of the electronic states", "method": {"name": "r²SCAN+rVV10, with Löwdin's projections of the states", "program": "our DFT code", "known_error": "In our tests on 61 crystals, our DFT code and VASP agreed within 0.05 eV on a centre and 1 point on a share nine times in ten, but another choice of orbitals often changes a share by 10 to 60% of itself, and typically moves a centre by 0.1 eV, or by 0.3 for an early metal's d and 0.7 for a metal's p."}, "notes": ["Our DFT code projects the states on free atoms' orbitals, made orthogonal by Löwdin's method, and our own script averages over energy, so counts and shares are approximate.", "A shell's centre is the mean energy of the middle 80% of its filled states, over all its element's atoms, and its marks are the means around their 10% and 90% points. Its count includes its share of the bonds, so a formally empty shell has one too.", "Energies are from the valence-band top, and states are counted down to −12 eV. A shell may have gaps between its marks, so its centre is a mean and needn't be a level. Weight in a distant band can pull a mark far out, and the centre too.", "The shares of the highest filled and the lowest empty state are means over any states that are degenerate with them. Those within 0.3 eV can differ, since a flatter band nearby can outweigh that state.", "The rest of the states lies in shells that aren't named, such as most elements' outer s, or in no orbital, as between the atoms. Most metals' empty p shells aren't projected on, so their neighbours' counts and shares take in part of that weight.", "The remaining notes are on the crystal's structure and ground state.", "r²SCAN binds monovalent Cu in oxides too weakly against divalent Cu and the metal, by about 0.1 eV for each Cu atom in our test against measurement. So it makes Cu₂O unstable against CuO and Cu, though the real one is stable.", "Without a U, the gap in r²SCAN+rVV10 of a compound with moments on an open d shell can be several times too narrow.", "r²SCAN+rVV10 can choose the wrong magnetic order, or give one to a crystal that really has none."], "caution": "Some of these results are doubtful; see the notes after them.", "structure": {"cell": {"a": 11.878, "b": 7.375, "c": 8.174, "beta": 99.43}, "sites": [["N", "8f", 0.074, 0.4275, 0.3619], ["H", "8f", 0.0652, 0.4368, 0.8785], ["H", "8f", 0.1142, 0.3526, 0.4581], ["H", "8f", 0.2235, 0.0483, 0.3421], ["H", "8f", 0.2263, 0.2589, 0.1704], ["Cu", "4a", 0, 0, 0], ["C", "4e", 0, 0.3344, 0.25], ["P", "8f", 0.1795, 0.1245, 0.7963], ["O", "4e", 0, 0.1635, 0.25], ["O", "8f", 0.0973, 0.1784, 0.913], ["O", "8f", 0.1361, 0.1337, 0.6109]], "relaxed_in": "r²SCAN+rVV10", "starting_structure": "a measured one from the Crystallography Open Database"}, "values": {"filled_shells": {"N 2p": {"electrons_per_atom": 4.2, "centre_eV": -5.9, "lower_mark_eV": -10.1, "upper_mark_eV": -1.5}, "H 1s": {"electrons_per_atom": 0.8, "centre_eV": -6.65, "lower_mark_eV": -10.6, "upper_mark_eV": -2.3}, "Cu 3d": {"electrons_per_atom": 9.2, "centre_eV": -2.25, "lower_mark_eV": -5.0, "upper_mark_eV": -0.8}, "C 2p": {"electrons_per_atom": 1.6, "centre_eV": -6.99, "lower_mark_eV": -9.4, "upper_mark_eV": -5.4}, "P 3p": {"electrons_per_atom": 1.9, "centre_eV": -6.5, "lower_mark_eV": -9.1, "upper_mark_eV": -4.1}, "O 2p": {"electrons_per_atom": 5.0, "centre_eV": -4.08, "lower_mark_eV": -7.4, "upper_mark_eV": -1.7}}, "shares_within_0.3_eV_of_the_valence_band_top_percent": {"Cu 3d": 63, "O 2p": 27, "N 2p": 6, "C 2p": 1, "H 1s": 1, "the rest": 3}, "shares_within_0.3_eV_of_the_conduction_band_bottom_percent": {"Cu 3d": 68, "O 2p": 21, "H 1s": 3, "P 3p": 1, "the rest": 6}, "shares_of_the_highest_filled_state_percent": {"Cu 3d": 60, "O 2p": 31, "N 2p": 7, "C 2p": 1, "the rest": 2}, "shares_of_the_lowest_empty_state_percent": {"Cu 3d": 70, "O 2p": 20, "P 3p": 2, "H 1s": 1, "the rest": 7}, "other_spins_edge_below_the_valence_band_top_eV": 0.55, "other_spins_edge_above_the_conduction_band_bottom_eV": 2.99, "top_and_bottom_have_opposite_spins": false}, "ground_state": {"method": "r²SCAN+rVV10", "program": "our DFT code", "energy_above_hull_meV_per_atom": 246, "magnetic_order": "ferromagnetic", "kind_of_order_is_decided_in_this_method": false}, "notes_on_the_results": {"notes": ["What a shell has below the lowest energy that is counted, as in the 2s bands of N, O and F, is left out, so its count can be short. That limit may run through a band here, so the marks and centres of N 2p and H 1s may depend on it.", "The remaining notes are on the crystal's structure and ground state.", "Its volume ends 5% smaller than in the measured structure from which it began. The calculation leaves out thermal and zero-point expansion.", "The magnetic order is undecided, since the lowest states are too close to rank with confidence.", "The gap depends on the order: in r²SCAN+rVV10 and on the same k-points, another state, with opposed spins and no net moment, has a gap that is 0.21 eV wider."]}, "run_times": {"this_property": ["Our DFT code, r²SCAN+rVV10 single point with density of states (38 atoms, 48 k-points, 567-point k-mesh for the density of states, spin-polarised): 87 s on 16 vCPUs (AMD EPYC)."]}}